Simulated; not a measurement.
{"material": "amorphous Al₆₇La₃₃ oxynitride with 38% N", "nominal_atomic_percent": {"Al": 29.64, "La": 14.6, "N": 21.19, "O": 34.57}, "how_its_cells_were_made": "The learned potential PET-MAD-S 1.6 cooled 6 melts of about 100 atoms (starting temperature 3600 to 4300 K) at 78 to 95 K/ps, with its pressure corrected to DFT's, to 45% of their starting temperature, and then to 300 K in a few ps. VASP, in r²SCAN+rVV10 without spin, then relaxed each glass's atoms and volume at 0 K. Springs kept the hot anions from pairing. So fast a quench leaves more disorder than a real glass has, and the composition may really crystallise or unmix.", "cell": "Number 3 of 6. One cell's values scatter about the glass's.", "atoms_in_the_cell": {"Al": 28, "La": 14, "N": 20, "O": 33}, "structure": {"method": "A learned potential's quench, last relaxed in r²SCAN+rVV10 by our DFT code.", "cubic_cell_side_angstrom": 10.862, "positions_angstrom": {"Al": [[8.31, 8.55, 5.06], [1.06, 6.81, 1.38], [0.94, 4.93, 3.73], [9.71, 7.7, 10.12], [5.49, 8.34, 4.44], [9.19, 3.78, 2.49], [9.78, 8.64, 7.51], [9.11, 0.48, 6.04], [2.86, 4.46, 5.41], [4.7, 8.83, 9.68], [6.91, 6.79, 9.25], [8.42, 6.0, 7.34], [1.43, 10.59, 1.23], [10.19, 3.63, 8.14], [9.34, 5.09, 10.46], [8.18, 2.3, 0.06], [4.72, 10.31, 3.02], [1.08, 2.56, 6.08], [8.7, 3.33, 5.36], [7.85, 9.6, 10.34], [4.81, 6.59, 7.13], [0.18, 1.92, 3.58], [6.69, 4.59, 0.94], [0.82, 6.36, 9.28], [3.15, 8.76, 1.58], [3.91, 4.28, 2.84], [3.2, 7.16, 4.18], [2.44, 4.5, 8.08]], "La": [[6.32, 5.13, 4.56], [3.02, 1.2, 8.62], [3.94, 5.36, 10.68], [2.18, 8.52, 7.32], [4.95, 1.3, 0.92], [6.5, 10.33, 7.6], [6.16, 7.76, 1.47], [1.27, 3.13, 0.62], [4.26, 1.44, 5.31], [6.86, 3.18, 7.92], [9.17, 7.15, 2.56], [8.57, 0.03, 2.37], [0.88, 9.9, 4.24], [10.12, 0.55, 9.12]], "N": [[9.48, 3.27, 9.91], [8.68, 6.32, 9.22], [8.88, 7.52, 6.43], [0.2, 8.02, 8.72], [7.1, 7.68, 3.93], [4.23, 8.23, 3.03], [0.14, 3.56, 2.65], [9.59, 1.77, 4.81], [8.92, 4.24, 6.99], [8.77, 8.55, 0.68], [6.43, 5.91, 7.62], [1.0, 4.23, 5.4], [10.73, 6.26, 0.05], [1.34, 8.63, 1.48], [5.53, 5.0, 2.26], [6.47, 8.55, 9.72], [0.17, 0.51, 2.36], [2.78, 5.47, 3.77], [3.24, 10.59, 1.85], [8.08, 0.53, 10.62]], "O": [[6.13, 10.06, 1.87], [3.02, 3.53, 9.48], [4.39, 8.08, 8.06], [4.25, 3.63, 4.54], [2.01, 8.06, 5.09], [4.02, 7.98, 0.2], [10.37, 10.15, 6.65], [4.67, 7.12, 5.42], [8.3, 1.15, 7.51], [8.38, 2.38, 1.83], [7.81, 10.17, 5.62], [1.53, 1.45, 4.74], [8.79, 9.44, 8.78], [2.21, 5.52, 1.1], [0.66, 4.75, 8.47], [2.54, 6.22, 9.0], [6.58, 3.15, 10.76], [6.3, 5.91, 10.67], [1.34, 0.73, 10.52], [5.07, 10.0, 4.84], [3.53, 5.35, 6.87], [9.55, 9.11, 3.85], [4.44, 10.56, 9.67], [5.3, 1.42, 7.51], [6.9, 3.12, 5.6], [5.11, 1.21, 3.17], [2.64, 10.68, 6.91], [8.56, 4.5, 3.96], [0.31, 6.39, 2.97], [3.42, 3.15, 1.55], [0.23, 2.17, 7.62], [8.46, 4.95, 1.22], [2.71, 2.98, 6.86]]}}, "density": {"method": "The volume that VASP's r²SCAN+rVV10 gave after the learned potential's quench.", "known_error": "It was 4% from the measured density (root mean square) in 45 oxide glasses and dense films.", "g_per_cm3": 4.55}, "thermal_conductivity": {"method": "Calculated by the harmonic theory of Allen and Feldman, in r²SCAN+rVV10 without spin, by our plane-wave PAW DFT code. That relaxed the cell's atoms again at its volume, to 0.003 eV/Å, and found its force constants by perturbation theory, at 500 eV and Γ. They were interpolated to 4×4×4 wavevectors, with the long-ranged forces of the Born charges. A mode's diffusivity sums its couplings to the others by the heat flux, and we gave that sum's delta function a Gaussian's standard deviation of 1.3 meV, which is four spacings of the lower half of the modes. The modes have Bose–Einstein statistics, and the structure is frozen at every temperature. Anharmonicity, the long free paths of sound waves, any electrons' heat and a film's interfaces are left out.", "known_error": "It usually reads low, and it failed its check on films. For about 55 bulk oxide glasses at room temperature, it gave a median 0.8 of the measured value, and 0.65 to 1.1 for eight in ten. About a quarter of those were measured as diffusivities, which we multiplied by our own heat capacities. For 19 oxide and nitride films the median was 0.8 too, but that range was 0.5 to 1.6, and it predicted the changes between one laboratory's films no better than assuming none. In–Zn and In–Ga–Zn oxides read 0.45 to 0.75, and no oxide of Hf or Zr could be checked. Other temperatures are nearly unchecked, and the cold values can be much lower still, as Si₃N₄'s was at 100 K.", "cautions": ["Some of these results are doubtful; see the notes after them."], "at_300_k_w_per_m_k": 0.885, "along_x_y_and_z_at_300_k_w_per_m_k": [0.82, 0.9, 0.934], "by_temperature_w_per_m_k": {"100 K": 0.376, "150 K": 0.564, "200 K": 0.707, "250 K": 0.81, "300 K": 0.885, "400 K": 0.979, "500 K": 1.03, "600 K": 1.06}, "notes_on_the_results": {"cautions": ["In this cell, some interpolated modes away from Γ are imaginary, and are left out."]}}, "dielectric_response": {"method": "Perturbation theory in r²SCAN+rVV10 by our DFT code, on a shifted 2×2×2 mesh, with the ions' part from the harmonic modes at Γ. One soft mode can dominate that part in a cell.", "known_error": "These weren't themselves checked against measurements. In 356 oxide cells both constants were a median 2% above those of a method in VASP, whose static constant erred by about 25% against measured oxides. That one was 1.6 to 1.8 times too high for five of nine films with much La or Zr, and only 0.4 to 0.6 of the four highest measured constants, those of Nb₂O₅, SrTa₂O₆, LaLuO₃ and a bismuth borate.", "electronic_dielectric_constant": 4.12, "static_dielectric_constant": 26.7, "mean_born_charges_e": {"Al": 2.57, "La": 4.03, "N": -2.56, "O": -2.34}}, "run_times": ["r²SCAN+rVV10 relaxation, perturbation theory with a field and Allen–Feldman sums in our DFT code (95 atoms): 396 s on 16 vCPUs (AMD EPYC)."]}